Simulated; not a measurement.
{"formula": "Cs2Li2P2Se6", "space_group": "C2/m", "property": "spin–orbit splittings at the band edges", "method": {"name": "r²SCAN with spin–orbit coupling", "program": "dft", "known_error": "In our tests on 11 semiconductors with no atom heavier than tellurium, r²SCAN's split-off energies were typically 5% under the measured ones (in Carrier and Wei, arXiv:cond-mat/0403409), while its gaps are usually too narrow, and its spin splittings have had only one test against measurement (Sakano et al., arXiv:1205.3005)."}, "notes": ["The bands, and so the gap, were made self-consistent with spin–orbit coupling, with no atom moved.", "The crystal has an inversion, which with time reversal keeps every level twofold, so no band's spins are split.", "Coordinates of k are in the reciprocal axes of the conventional cell.", "The remaining notes are on the crystal's structure and ground state.", "The gap in r²SCAN+rVV10 is typically 20 to 30% too narrow, by our tests."], "structure": {"cell": {"a": 13.009, "b": 7.549, "c": 7.357, "beta": 99.39}, "sites": [["Cs", "4i", 0.1587, 0, 0.3357], ["Li", "4g", 0, 0.3132, 0], ["P", "4i", 0.4804, 0, 0.3435], ["Se", "4i", 0.372, 0, 0.7644], ["Se", "8j", 0.1046, 0.2546, 0.7372]], "relaxed_in": "r²SCAN+rVV10", "starting_structure": "a calculated one from the Alexandria database"}, "values": {"r²SCAN_gap_without_the_coupling_eV": 1.8, "r²SCAN_gap_with_the_coupling_eV": 1.8, "valence_top_at": "Γ", "conduction_bottom_at": "zone-boundary point k = (0, 0, 0.5)", "valence_spin_splitting_meV": 0, "valence_spin_splitting_coefficient_α_eV_Å": 0, "conduction_spin_splitting_meV": 0, "conduction_spin_splitting_coefficient_α_eV_Å": 0}, "ground_state": {"method": "r²SCAN+rVV10", "program": "dft", "energy_above_hull_meV_per_atom": 23, "magnetic_order": "none"}, "notes_on_the_results": {"notes": ["Without the coupling, neither edge is a threefold level that lies clear of the other bands, so no split-off energy is given."]}, "run_times": {"this_property": ["r²SCAN single point, 2 runs (12 atoms): 8 s (3×3×3 k-mesh) and 27 s (5×5×5 k-mesh) on 4 vCPUs (Intel Xeon).", "r²SCAN single point with band energies (12 atoms, 3×3×3 k-mesh, bands at 75 k-points): 19 s on 16 vCPUs (Intel Xeon).", "r²SCAN single point with band energies (12 atoms, 3×3×3 k-mesh, bands at 23 k-points): 15 s on 4 vCPUs (Intel Xeon).", "r²SCAN+SOC single point with band energies (12 atoms, 3×3×3 k-mesh, with a search for the band edges over many further k-points): 9 s on 16 vCPUs (AMD EPYC).", "Together these used 11 vCPU-minutes."]}}